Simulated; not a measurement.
{"formula": "TiNiSn", "space_group": "F-43m", "property": "the elastic constants, and the bulk, shear and Young's moduli", "method": {"name": "small strains, starting from the crystal as relaxed in vdW-DF-cx", "program": "VASP 6.6.1", "run_in": "vdW-DF-cx", "as_run": ["VASP strained the relaxed crystal, in vdW-DF-cx."], "in_general": "The cell is strained slightly along each independent direction, its atoms are relaxed, and the elastic constants are read from the stresses, in the ground state's own method and magnetic order. The moduli are Hill's means for a dense polycrystal at 0 K. They say how a perfect crystal gives at first, and nothing of when it yields or breaks. Our DFT code, VASP or ABINIT gives the forces and stresses, and our own scripts fit the constants to them. Outside our DFT code they also relax the atoms, and they correct VASP's stress for its cutoff."}, "notes": ["VASP strained the relaxed crystal, in vdW-DF-cx."], "values": {"bulk_modulus_in_GPa": 137, "shear_modulus_in_GPa": 73, "Young's_modulus_in_GPa": 186}, "structure": {"cell": {"a": 5.88}, "sites": [["Ti", "4a", 0, 0, 0], ["Ni", "4c", 0.25, 0.25, 0.25], ["Sn", "4b", 0.5, 0.5, 0.5]], "relaxed_in": "vdW-DF-cx", "starting_structure": "a calculated one from the Materials Project"}, "notes_on_the_results": {"notes": ["Elastic constants in GPa (atoms relaxed under strains of about 1%): C₁₁ = 241, C₁₂ = 84.8, C₄₄ = 69.7.", "A polycrystal, by Hill's mean: bulk modulus 137 GPa, shear modulus 73.0 GPa, Young's modulus 186 GPa, Poisson's ratio 0.27."]}, "run_times": {"this_calculation": ["The learned potential PET-OMat, finite-difference Hessian to precondition DFT's relaxation, 2 runs (3 atoms): 9 s each on 4 vCPUs (AMD EPYC).", "VASP, vdW-DF-cx relaxation in a fixed cell for the elastic constants, 2 runs (3 atoms, 18×18×18 k-mesh): 7.0 min (2 steps) and 7.2 min (3 steps) on 16 vCPUs (Intel Xeon).", "Together these used 3.8 vCPU-hours."]}}